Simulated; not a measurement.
{"formula": "PtHg", "space_group": "P4/mmm", "property": "relaxed structure and ground state", "method": {"name": "LAK", "program": "VASP 6.6.1", "in_general": "The crystal is relaxed with density functional theory in VASP, a plane-wave PAW code, using LAK, a meta-GGA functional, with spin. DFT starts from a learned potential's guess (PET-MAD or PET-OMat) where that lies near the starting structure, and from the starting structure too where the guess goes far. A few collinear magnetic orders are tried wherever a moment survives, and the relaxation keeps the starting symmetry unless such an order lowers it. All this is at 0 K, for perfectly ordered crystals, without zero-point energy, spin–orbit coupling, a Hubbard U or long-range dispersion forces. VASP gives the energies, forces and stresses, and our own optimiser moves the atoms and the cell, with the stress corrected for the finite cutoff."}, "structure": {"cell": {"a": 3.092, "c": 3.998}, "sites": [["Pt", "1a", 0, 0, 0], ["Hg", "1d", 0.5, 0.5, 0.5]], "relaxed_in": "LAK", "starting_structure": "a measured one from the Crystallography Open Database", "before_relaxation": {"space_group": "P4/mmm", "cell": {"a": 2.971, "c": 3.825}, "sites": [["Pt", "1a", 0, 0, 0], ["Hg", "1d", 0.5, 0.5, 0.5]]}}, "values": {"volume_Å3_per_atom": 19.11, "density_g_per_cm3": 17.19, "formation_energy_eV_per_atom": 0.247, "band_gap_eV": 0.0, "magnetic_order": "none"}, "measured": ["Measured at an unlisted temperature: a = 2.971 Å and c = 3.825 Å (Monatshefte für Chemie 84, 692, 1953; COD 1523215). The relaxed volume is 13.2% larger."], "notes_on_the_results": {"notes": ["Relaxed PtHg: space group P4/mmm, 2 atoms in the primitive cell, 19.11 Å³ per atom, 17.19 g/cm³", "Neighbours: Pt has 8 Hg at 2.96 Å and 4 Pt at 3.09 Å [cuboctahedron]. Hg has 8 Pt at 2.96 Å and 4 Hg at 3.09 Å [cuboctahedron].", "Formation energy: 0.247 eV per atom, from fcc Pt (space group Fm-3m, ferromagnetic in LAK, unlike the real metal) and fcc Hg (space group Fm-3m, not its usual form).", "Magnetism: no moments. No lower state came from starting with parallel spins.", "Band gap (LAK): none, so it is a metal. The density of states at the Fermi level, averaged over about 0.1 eV, is 0.24 per eV per atom."]}, "run_times": {"this_calculation": ["VASP, LAK single point, 3 runs (2 atoms, light settings): from 25 s (150 k-points, spin-polarised) to 52 s (972 k-points, spin-polarised) on 4 vCPUs (Intel Xeon), summing to 1.7 min.", "The learned potential PET-OMat, finite-difference Hessian to precondition DFT's relaxation, 2 runs (2 atoms): 8 to 10 s each on 4 vCPUs (Intel Xeon).", "VASP, LAK relaxation (2 atoms, 1,372 k-points, 4 steps): 2.0 min on 4 vCPUs (Intel Xeon).", "VASP, LAK relaxation (2 atoms, 2,800 k-points, 4 steps): 1.8 min on 16 vCPUs (Intel Xeon).", "VASP, LAK single point with band energies (2 atoms, 1,134 k-points, bands at 258 k-points): 97 s on 4 vCPUs (AMD EPYC).", "Together these used 51 vCPU-minutes."]}}